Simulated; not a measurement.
{"formula": "C17H18O3", "space_group": "Cc", "property": "electric field gradients and quadrupole couplings", "method": {"name": "r²SCAN+rVV10", "program": "dft", "known_error": "In our tests on 74 crystals, 83 quadrupole couplings of various elements lay typically 10% from the measured ones, and within 25% four times in five, though small ones can be far off."}, "notes": ["The gradients are for atoms at rest. Vzz is the tensor's principal value of largest size. A coupling is the size of eQVzz/h, for the isotope's tabulated quadrupole moment Q (Stone, IAEA, INDC(NDS)-0833, 2021). A site's number counts its element's sites in the structure's order.", "Our tests had no ²H. Where water or a CH₃, NH₃ or NH₄ group turns, a measured coupling is an average, and can be far smaller.", "The remaining notes are on the crystal's structure and ground state.", "In a crystal of molecules, the gap in r²SCAN+rVV10 was typically 35 to 45% narrower than by G₀W₀ in our tests."], "caution": "Some of these results are doubtful; see the notes after them.", "structure": {"cell": {"a": 12.34, "b": 10.274, "c": 10.341, "beta": 93.17}, "sites": [["C", "4a", 0, 0.0202, 0], ["C", "4a", 0.011, 0.0988, 0.8919], ["C", "4a", 0.0629, 0.3117, 0.2225], ["C", "4a", 0.1035, 0.4697, 0.7721], ["C", "4a", 0.1557, 0.3083, 0.1329], ["C", "4a", 0.2009, 0.4774, 0.6895], ["C", "4a", 0.2349, 0.3482, 0.6302], ["C", "4a", 0.2629, 0.1164, 0.7015], ["C", "4a", 0.2704, 0.2482, 0.7331], ["C", "4a", 0.3026, 0.0222, 0.788], ["C", "4a", 0.318, 0.2834, 0.8535], ["C", "4a", 0.3322, 0.3705, 0.546], ["C", "4a", 0.3502, 0.0577, 0.9079], ["C", "4a", 0.3439, 0.2924, 0.4376], ["C", "4a", 0.3573, 0.1888, 0.9401], ["C", "4a", 0.412, 0.4635, 0.5769], ["C", "4a", 0.4328, 0.3069, 0.3617], ["H", "4a", -0.013, 0.3381, 0.1685], ["H", "4a", 0.0588, 0.0558, 0.524], ["H", "4a", 0.0522, 0.2173, 0.2687], ["H", "4a", 0.0319, 0.4381, 0.7125], ["H", "4a", 0.0799, 0.0872, 0.8321], ["H", "4a", 0.1173, 0.405, 0.8547], ["H", "4a", 0.1279, 0.3485, 0.4814], ["H", "4a", 0.1361, 0.2461, 0.0494], ["H", "4a", 0.2295, 0.2713, 0.1847], ["H", "4a", 0.2269, 0.0879, 0.608], ["H", "4a", 0.2681, 0.4819, 0.2505], ["H", "4a", 0.2971, 0.0795, 0.26], ["H", "4a", 0.2818, 0.2206, 0.4131], ["H", "4a", 0.3256, 0.3846, 0.8818], ["H", "4a", 0.3837, -0.0156, 0.9742], ["H", "4a", 0.3961, 0.2187, 0.0321], ["H", "4a", 0.406, 0.4746, 0.1609], ["H", "4a", 0.4409, 0.2449, 0.2777], ["O", "4a", 0.0843, 0.4041, 0.3238], ["O", "4a", 0.1459, 0.7068, 0.0568], ["O", "4a", 0.177, 0.435, 0.0846]], "relaxed_in": "r²SCAN+rVV10", "starting_structure": "a measured one from the Crystallography Open Database"}, "values": {"sites": {"C1": {"Vzz_1e21_V_per_m2": 3.07, "asymmetry": 0.08}, "C2": {"Vzz_1e21_V_per_m2": 2.98, "asymmetry": 0.08}, "C3": {"Vzz_1e21_V_per_m2": 3.9, "asymmetry": 0.14}, "C4": {"Vzz_1e21_V_per_m2": 3.94, "asymmetry": 0.27}, "C5": {"Vzz_1e21_V_per_m2": 3.78, "asymmetry": 0.22}, "C6": {"Vzz_1e21_V_per_m2": 3.53, "asymmetry": 0.13}, "C7": {"Vzz_1e21_V_per_m2": 2.75, "asymmetry": 0.15}, "C8": {"Vzz_1e21_V_per_m2": 2.87, "asymmetry": 0.06}, "C9": {"Vzz_1e21_V_per_m2": 2.56, "asymmetry": 0.53}, "C10": {"Vzz_1e21_V_per_m2": 2.79, "asymmetry": 0.25}, "C11": {"Vzz_1e21_V_per_m2": 2.88, "asymmetry": 0.07}, "C12": {"Vzz_1e21_V_per_m2": 2.75, "asymmetry": 0.46}, "C13": {"Vzz_1e21_V_per_m2": 2.98, "asymmetry": 0.13}, "C14": {"Vzz_1e21_V_per_m2": 2.83, "asymmetry": 0.05}, "C15": {"Vzz_1e21_V_per_m2": 2.93, "asymmetry": 0.18}, "C16": {"Vzz_1e21_V_per_m2": 2.81, "asymmetry": 0.1}, "C17": {"Vzz_1e21_V_per_m2": 2.86, "asymmetry": 0.2}, "H1": {"Vzz_1e21_V_per_m2": 2.61, "asymmetry": 0.07, "isotope": "2H", "quadrupole_coupling_size_MHz": 0.18, "highest_NQR_line_MHz": 0.138}, "H2": {"Vzz_1e21_V_per_m2": 2.81, "asymmetry": 0.06, "isotope": "2H", "quadrupole_coupling_size_MHz": 0.194, "highest_NQR_line_MHz": 0.149}, "H3": {"Vzz_1e21_V_per_m2": 2.71, "asymmetry": 0.07, "isotope": "2H", "quadrupole_coupling_size_MHz": 0.187, "highest_NQR_line_MHz": 0.144}, "H4": {"Vzz_1e21_V_per_m2": 2.64, "asymmetry": 0.06, "isotope": "2H", "quadrupole_coupling_size_MHz": 0.183, "highest_NQR_line_MHz": 0.14}, "H5": {"Vzz_1e21_V_per_m2": 2.84, "asymmetry": 0.06, "isotope": "2H", "quadrupole_coupling_size_MHz": 0.196, "highest_NQR_line_MHz": 0.15}, "H6": {"Vzz_1e21_V_per_m2": 2.72, "asymmetry": 0.06, "isotope": "2H", "quadrupole_coupling_size_MHz": 0.188, "highest_NQR_line_MHz": 0.144}, "H7": {"Vzz_1e21_V_per_m2": 3.43, "asymmetry": 0.16, "isotope": "2H", "quadrupole_coupling_size_MHz": 0.237, "highest_NQR_line_MHz": 0.187}, "H8": {"Vzz_1e21_V_per_m2": 2.7, "asymmetry": 0.07, "isotope": "2H", "quadrupole_coupling_size_MHz": 0.187, "highest_NQR_line_MHz": 0.143}, "H9": {"Vzz_1e21_V_per_m2": 2.64, "asymmetry": 0.08, "isotope": "2H", "quadrupole_coupling_size_MHz": 0.183, "highest_NQR_line_MHz": 0.141}, "H10": {"Vzz_1e21_V_per_m2": 2.91, "asymmetry": 0.05, "isotope": "2H", "quadrupole_coupling_size_MHz": 0.201, "highest_NQR_line_MHz": 0.153}, "H11": {"Vzz_1e21_V_per_m2": 2.56, "asymmetry": 0.06, "isotope": "2H", "quadrupole_coupling_size_MHz": 0.177, "highest_NQR_line_MHz": 0.135}, "H12": {"Vzz_1e21_V_per_m2": 2.92, "asymmetry": 0.06, "isotope": "2H", "quadrupole_coupling_size_MHz": 0.202, "highest_NQR_line_MHz": 0.155}, "H13": {"Vzz_1e21_V_per_m2": 2.88, "asymmetry": 0.05, "isotope": "2H", "quadrupole_coupling_size_MHz": 0.199, "highest_NQR_line_MHz": 0.152}, "H14": {"Vzz_1e21_V_per_m2": 2.86, "asymmetry": 0.08, "isotope": "2H", "quadrupole_coupling_size_MHz": 0.198, "highest_NQR_line_MHz": 0.152}, "H15": {"Vzz_1e21_V_per_m2": 2.88, "asymmetry": 0.06, "isotope": "2H", "quadrupole_coupling_size_MHz": 0.199, "highest_NQR_line_MHz": 0.152}, "H16": {"Vzz_1e21_V_per_m2": 2.9, "asymmetry": 0.06, "isotope": "2H", "quadrupole_coupling_size_MHz": 0.2, "highest_NQR_line_MHz": 0.153}, "H17": {"Vzz_1e21_V_per_m2": 2.88, "asymmetry": 0.08, "isotope": "2H", "quadrupole_coupling_size_MHz": 0.199, "highest_NQR_line_MHz": 0.153}, "H18": {"Vzz_1e21_V_per_m2": 2.89, "asymmetry": 0.06, "isotope": "2H", "quadrupole_coupling_size_MHz": 0.2, "highest_NQR_line_MHz": 0.153}, "O1": {"Vzz_1e21_V_per_m2": -19.3, "asymmetry": 0.8, "Vzz_axis": "at 88° to its shortest bond (to C)", "isotope": "17O", "quadrupole_coupling_size_MHz": 12.0, "highest_NQR_line_MHz": 3.27}, "O2": {"Vzz_1e21_V_per_m2": -16.5, "asymmetry": 0.99, "isotope": "17O", "quadrupole_coupling_size_MHz": 10.2, "highest_NQR_line_MHz": 2.71}, "O3": {"Vzz_1e21_V_per_m2": -18.9, "asymmetry": 0.85, "Vzz_axis": "at 89° to its shortest bond (to C)", "isotope": "17O", "quadrupole_coupling_size_MHz": 11.7, "highest_NQR_line_MHz": 3.18}}}, "ground_state": {"method": "r²SCAN+rVV10", "program": "dft", "energy_above_hull_meV_per_atom": 192, "magnetic_order": "none"}, "notes_on_the_results": {"notes": ["By Löwdin's projections, O1's p orbital along the axis of Vzz holds 1.89 electrons, and the two across it 1.42 each on average; O2's p orbital along the axis of Vzz holds 1.91 electrons, and the two across it 1.50 each on average; O3's p orbital along the axis of Vzz holds 1.89 electrons, and the two across it 1.43 each on average. These counts move charge from anions to cations, so they compare only between sites with like neighbours, and to about 0.03 electron. In our tests such counts followed large changes of a gradient, but not always those of about 10%.", "Where the asymmetry is near 1, Vzz's sign and axis say little.", "The remaining notes are on the crystal's structure and ground state.", "Its volume ends 6% smaller than in the measured structure from which it began. The calculation leaves out thermal and zero-point expansion."]}, "run_times": {"this_property": ["r²SCAN+rVV10 single point with electric field gradients (76 atoms, 60 k-points): 35 s on 16 vCPUs (Intel Xeon).", "r²SCAN+rVV10 single point (76 atoms, 60 k-points): 79 s on 16 vCPUs (Intel Xeon).", "Together these used 30 vCPU-minutes."]}}